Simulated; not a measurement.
{"formula": "Ba(BrO3)2·H2O", "space_group": "C2/c", "property": "lattice thermal conductivity", "of": {"temperature_K": 300}, "method": {"name": "the phonons' Boltzmann equation with three-phonon, four-phonon and isotope scattering, and wave-like tunnelling between branches, on forces from r²SCAN", "program": "The DFT code, phono3py 4.13 and FourPhonon 1.3, with our own scripts for the force constants", "known_error": "In our tests near 300 K, some in PBEsol, crystals that were too anharmonic for this method or had imaginary modes came out at 0.3 to 4 times the measured value."}, "notes": ["An element's sites are numbered in the order in which the structure lists them.", "Wavevectors q are in the reciprocal axes of the conventional cell.", "The remaining notes are on the crystal's structure and ground state.", "The gap in r²SCAN is typically 20 to 30% too narrow, by our tests."], "caution": "Some of these results are doubtful; see the notes after them.", "values": {"conductivity_W_per_m_K": null}, "structure": {"cell": {"a": 12.872, "b": 7.937, "c": 9.061, "beta": 131.64}, "sites": [["Ba", "4e", 0, 0.1404, 0.25], ["H", "8f", 0.0373, 0.2703, 0.8631], ["Br", "8f", 0.1909, 0.4716, 0.6916], ["O", "4e", 0, 0.8003, 0.25], ["O", "8f", 0.1011, 0.3485, 0.105], ["O", "8f", 0.1459, 0.0313, 0.6319], ["O", "8f", 0.189, 0.408, 0.5148]], "relaxed_in": "r²SCAN", "starting_structure": "a measured one from the Crystallography Open Database"}, "ground_state": {"method": "r²SCAN", "program": "dft", "energy_above_hull_meV_per_atom": 98, "magnetic_order": "none"}, "notes_on_the_results": {"notes": ["The conductivity isn't settled, since at 300 K the calculated widths of its phonons are on average 78.9% of their frequencies, counting none as over 100%, and we trust this perturbation theory only up to 8%. Without four-phonon scattering, whose calculated rates are unsure once they are so high, the mean width would be 10.5%. The fitted force constants give no imaginary phonon.", "The solution itself came to 1.22 W/(m K), as a mean over directions. That and the figures below may be far off, and count as no values. In our tests, crystals that were too anharmonic mostly came out at 0.4 to 0.9 times their measured conductivities, but CuI at 4 times. The force constants were fitted to the forces in 70 randomly displaced supercells, with Born charges found by perturbation theory with r²SCAN.", "By direction, the solution came to 0.67 W/(m K) along a, 1.17 along b and 1.52 along c, and its principal values are 0.63, 1.17 and 1.84. The lowest lies 10° from a.", "The heat capacity is 2.04 MJ/(m³ K). In displacements as large as classical thermal motion's, the cubic forces are 18% of the harmonic ones. The strongest bonds set that figure, which says little of a loosely held atom. Over all the modes, most of which carry little heat, the phonons' widths are on average 78.9% of their frequencies, and would be 10.5% without four-phonon scattering. Four-phonon collisions make 74% of the scattering of those that carry the heat.", "Half of the heat is carried by phonons below 157 cm⁻¹, and nine tenths below 811, in a spectrum that reaches 3666 and whose widest gap runs from 1595 to 3575. Half is carried by free paths of over 0.07 nm, in modes that hold 6.1% of the heat capacity. Half is carried by phonons that are faster than 0.79 km/s, and half by those that live longer than 0.10 ps. These medians follow whichever modes still carry the heat, so more scattering can raise them. Those figures are of the mean over directions. In the worst one, half of the heat is carried by modes that hold 3.4% of the heat capacity, and the carriers' velocities have a median component that way of 0.57 km/s, and their lifetimes a median of 0.10 ps. In the best, those are 2.8%, 0.68 km/s and 0.11 ps.", "By frequency, in steps of 100 cm⁻¹ from zero, the shares of the heat are 26, 52, 2, 2, 1, 0, 0, 7 and 11%. By branch, counted from the lowest at each wavevector, the first 6 carry 0, 0, 1, 3, 5 and 2%, and the other 66 together 89%.", "These are the 8 modes with the largest shares of the heat on this mesh of 210 wavevectors, each with its number of equivalent wavevectors, its frequency, speed and lifetime, and their joint share: branch 5 at q = (2/3, 0, −2/5), ×2, 59 cm⁻¹, 2.4 km/s, 0.22 ps, 2.2%; branch 4 at q = (0, 4/7, 2/5), ×4, 57 cm⁻¹, 1.7 km/s, 0.13 ps, 1.1%; branch 6 at q = (2/3, 0, −1/5), ×2, 63 cm⁻¹, 2.6 km/s, 0.09 ps, 1.1%; branch 18 at q = (1/3, 0, −1/5), ×2, 114 cm⁻¹, 2.1 km/s, 0.15 ps, 1.0%; branch 7 at q = (2/3, 1/7, −1/5), ×4, 72 cm⁻¹, 0.86 km/s, 0.32 ps, 0.7%; branch 66 at q = (1/3, 1/7, 0), ×4, 853 cm⁻¹, 2.1 km/s, 0.17 ps, 0.7%; branch 25 at q = (1/3, 0, −1/5), ×2, 146 cm⁻¹, 1.4 km/s, 0.24 ps, 0.6%; branch 21 at q = (1/3, 0, −1/5), ×2, 131 cm⁻¹, 1.4 km/s, 0.21 ps, 0.6%. The modes nearest Γ also stand for the longer waves that the mesh misses, so their shares, and those of the lowest frequencies, depend on the mesh. The four-phonon rates are sampled at random, so the lifetime and share of a mode that is scattered mostly that way can be far off.", "It would be 18% higher without four-phonon scattering, the same with one isotope of each element, and the same by relaxation times. Tunnelling between modes gives 99% of it, or 1.2 W/(m K), which is left out of the shares of the heat above. In grains of 100 nm, whose walls scatter every phonon, it is 1.22 W/(m K), or 100% as much. That includes 1.2 W/(m K) of tunnelling, which was calculated again with the walls' scattering added to the modes' widths. Of the heat in those grains, tunnelling aside, half is carried below 157 cm⁻¹ and nine tenths below 811, and the lowest three branches carry 2%. With tunnelling, the conductivity within such a grain is 0.67 W/(m K) along a, 1.17 along b and 1.52 along c. Tunnelling isn't calculated again for the mean values without four-phonon scattering and with one isotope of each element, but is held at 1.2 W/(m K).", "By the fitted force constants, the lowest optical mode at Γ is 28 cm⁻¹, with 80% of its kinetic energy on O (62% on O1 and 14% on O3) and 12% on Br; and the lowest mode of the waves that double the cell, at q = (1, 0, 1/2), is 21 cm⁻¹, with 54% of its kinetic energy on O (31% on O1 and 11% on O3), 31% on Br and 14% on Ba. Under 40 cm⁻¹ the fit can be off by tens of cm⁻¹, and can hide a weak instability. A mode can be low because its atoms are heavy, so these shares needn't show which atom is held most loosely.", "At 300 K its phonons are strongly damped. Heat then also shifts their frequencies, which is left out, and can change the value by a third or more. The widths and the four-phonon share may be too high, and the conductivity too low, since the crystal has stiff bonds, with phonons up to 3666 cm⁻¹, and where such bonds swing, as in a molecular ion, this method can overstate four-phonon scattering. Hydrogen's zero-point motion is large, and its effect on the force constants is left out. In our test, r²SCAN gave LiH 1.5 times its measured conductivity, and NaH 3 times a pressed pellet's.", "A separate calculation of its harmonic spectrum, by frozen waves, found no imaginary mode at its own wavevectors."]}, "run_times": {"this_property": ["Drawing of randomly displaced supercells: 2 s on 4 vCPUs (AMD EPYC).", "r²SCAN single point, 62 runs: from 4 s (72 atoms, 4 k-points) to 21 s (120 atoms, 6 k-points) on 16 vCPUs, summing to 10 min.", "r²SCAN single point, 12 runs: from 11 s (96 atoms, 1 k-point) to 21 s (120 atoms, 1 k-point) on 4 vCPUs (AMD EPYC), summing to 3.1 min.", "r²SCAN DFPT permittivity and Born charges with their ground state (24 atoms, 3×3×3 k-mesh, further k-points of its own for the field's response): 15 s on 16 vCPUs (AMD EPYC).", "phono3py and FourPhonon, phonon Boltzmann transport with three-phonon scattering and randomly sampled four-phonon processes, after a fit of force constants to given forces (24 atoms, 210 three-phonon q-points): 4.2 min on 16 vCPUs (Intel Xeon).", "Together these used 4.1 vCPU-hours."]}}